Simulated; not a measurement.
{"fragment": "MoOCl3", "formula": "MoOCl3", "covered_by": "Si*, 24 in the cell, or 17.7 a nm²", "face": "Mo₃Si(110)", "about": "Part of a network of reactions for the thermal atomic layer deposition of Mo3Si on itself. The slab was cut from the crystal at rev-vdW-DF2's lattice (a = 4.891 Å), and is 6.7 Å thick, with its lowest 44% of atoms held and Si outermost. In rev-vdW-DF2 it had the lowest surface energy of 15 endings of 5 low-index faces that aren't polar, each in its smallest cell, at chemical potentials midway between those of the film's equilibria with its two neighbouring solids. In rev-vdW-DF2's tests of this slab with Cl, CO and an adatom, a finer k-mesh than the energies' moved an energy of adsorption by up to 0.008 eV (0.5%), a wider cell (where the site was the same) by 0.005 eV (0.3%), and more held layers by 0.05 eV (3.1%), where the percentages are of those energies' mean size.", "method": "Plane-wave PAW DFT in our DFT code. rev-vdW-DF2 made the structures and vibrations, from starts that learned potentials proposed, and r²SCAN+rVV10, optB88-vdW and RPBE are single points on those structures. optB88-vdW is close kin to rev-vdW-DF2, so their agreement shows little. RPBE has no dispersion, so it binds large fragments too weakly, to the slab and to each other. A star marks what is adsorbed. Energies are electronic, with no zero-point energy unless they say so. PET-MAD ran with D3 dispersion. The slab is Mo48Si24, with its lowest 32 atoms held, in a cell of 1.35 nm² by 25 Å, with a dipole correction. Its k-mesh is 2×2 shifted for structures and 3×3 shifted for energies, which are extrapolated from a Gaussian smearing of 0.2 eV. Each energy had a search for lower electronic states. rev-vdW-DF2's also tested for a magnet, and the other methods have spin only where it found one. In a bond or a structure the slab's atoms are marked (s) and the layer's (l), and z is from the slab's highest atom under the layer alone. Atoms count as bonded within 1.22 times the sum of their covalent radii plus 0.1 Å, and hollows of different stacking aren't told apart. Wavenumbers are with the slab held still, so by the reduced mass the stretch of a bond to one of its atoms is too low, by up to about half where that atom is much the lighter. The layer is held still too, so the stretch of a heavy atom's bond to one of its light atoms can be several times too low. The layer serves as the surface. Its atoms stay near their places in the lowest arrangement found in which all touch the slab, and none of the slab's moves by over about 1.8 Å. Each energy is taken against that layer alone. Whatever the equation names is added to the whole layer. Whether such a layer would form, or last at a process's temperature, isn't tested here.", "the_layer_alone_in_rev-vdW-DF2": {"copies_by_their_bonds": {"Si to 1 Si": 7, "Si to 3 Mo and 2 Si": 5, "Si to 2 Mo and 2 Si": 4, "Si to 1 Mo": 3, "Si to 2 Mo and 1 Si": 2, "Si to 3 Mo and 1 Si": 2, "Si to 3 Mo and 3 Si": 1}, "contacts_of_bonding_length_between_copies": {"Si–Si": 40}}, "known_errors": ["Against 9 binding energies of H, O and small molecules on Ru, Rh and Ir, derived from measurements, the mean absolute error was 0.33 eV (29% of the mean size) in rev-vdW-DF2, 0.49 (43%) in r²SCAN+rVV10, 0.33 (29%) in optB88-vdW and 0.29 (25%) in RPBE. In rev-vdW-DF2, all of them were too strong. RPBE's error is mostly that of NH₃ and two alkanes, which it binds too weakly or not at all. In rev-vdW-DF2, 7 differences between them of over 0.2 eV (0.61 on average) were 25% off, and 100% had the right sign. So rev-vdW-DF2 missed our pass mark (0.2 eV and 25%, with differences under 50% off and 85% right in sign). Trends between faces are barely tested. No measured case had a halogen, a precursor or a large ligand, or was on Mo or a compound.", "In all 26 whole reactions that were checked against tabulated enthalpies (of metal halides, carbonyls and RuO₄), all four methods put the way from the gaseous precursor to the film too far uphill, by a mean 1.6 to 1.9 eV a molecule (47% to 57% of the mean size). Their spread doesn't show this error, and how it's shared among the steps is unknown.", "That check is of clean faces. Among spectators only two values were checked, water's binding among O on Ru and CO's barrier to burning among O on Rh (with 0.44 of a layer, against the measured 0.5), and the mean absolute error was 0.18 eV (20% of the mean size) in rev-vdW-DF2, 0.33 (37%) in r²SCAN+rVV10, 0.18 (21%) in optB88-vdW and 0.27 (30%) in RPBE. These are too few for a pass.", "A lower arrangement may exist. A fragment that is no step's reactant has seldom had such a start.", "Of 161 random states and tops on covered faces, a search twice as long from another seed found one lower by over 0.1 eV for 29 (18%), by 1.12 eV at most, and only a higher one for 25. It found one for 1 of the 2 that had none.", "In 14 random cases with no spin in the narrower cells, VASP's r²SCAN+rVV10 gave the saddles' heights over their two ends within 0.008 eV of this program's on average (1.0% of their mean size), and 0.04 eV at worst."], "search": "The learned potential PET-MAD relaxed 112 starts, and then 96 changes to the lowest. The starts brought the free molecule down onto the layer, and as that could bond its centre to the surface, 72 more were docked. Another learned potential relaxed the lowest again, with more starts. DFT relaxed 5 of the proposed structures.", "reaction": "MoOCl3(g) → MoOCl3*", "its_energy_eV": {"covered": {"rev-vdW-DF2": -2.83, "r²SCAN+rVV10": -2.79, "optB88-vdW": -2.83, "RPBE": -1.13, "range": "1.70 eV, 71% of their mean size (0.04 eV without RPBE)", "signs": "agree"}, "clean": {"rev-vdW-DF2": -3.24, "r²SCAN+rVV10": -3.25, "optB88-vdW": -3.18, "RPBE": -1.2}}, "rise_from_the_clean_face_eV": {"rev-vdW-DF2": 0.42, "r²SCAN+rVV10": 0.46, "optB88-vdW": 0.35, "RPBE": 0.07, "range": "0.39 eV, 120% of their mean size (0.11 eV without RPBE)", "signs": "agree"}, "in_rev-vdW-DF2": {"bonded": "Mo to 5 Si; Cl to 1 Si (×2); O to 2 Si", "bonded_on_the_clean_face": "Mo to 4 Mo and 2 Si; Cl to 1 Mo (×2); Cl to 1 Si; O to 2 Mo and 1 Si", "bonds_to_the_slab_Å": {"Mo1–Si(l)": [2.52, 2.52, 2.58, 2.62], "Mo1–Si(s)": [2.88], "Cl3–Si(l)": [2.34], "Cl4–Si(l)": [2.21], "O5–Si(l)": [1.73, 1.76]}, "own_bonds_Å": {"Mo1–Cl2": 2.41, "Mo1–Cl3": 2.55, "Mo1–Cl4": 2.74, "Mo1–O5": 2.21}, "bader_charge_e": -2.4, "bader_charges_e": {"Mo1": 0.88, "Cl2": -0.53, "Cl3": -0.57, "Cl4": -0.64, "O5": -1.54}, "work_function_eV": {"the_layer_alone": 4.65, "with_it": 5.26}, "structure_Å": "Mo1 0.00 0.00 3.36; Cl2 -0.03 -1.84 4.92; Cl3 1.70 0.87 5.05; Cl4 -1.64 1.38 5.07; O5 -1.93 -0.87 2.72; Si(s) 0.09 0.08 0.48; Si(l) -1.58 2.06 2.97; Si(l) -0.85 -1.91 1.86; Si(l) 1.89 -1.19 2.20; Si(l) 1.52 1.98 3.00; Si(l) -2.87 0.37 1.89"}, "doubts": ["Some of these results are doubtful; see the notes after them."], "notes_on_the_results": {"doubts": ["MoOCl3* moves an atom of the slab or the layer by 1.43 Å, so it doesn't simply lie on the face as that was cut.", "In rev-vdW-DF2 2 of 5 starts of MoOCl3* didn't stay as they were. The lowest of those became MoOCl2* + Cl*, 0.15 eV below the given state, which may be short-lived."]}, "run_times": ["a search for a fragment's layers with the learned potential PET-MAD (104 atoms): 2,033 s on 16 vCPUs (AMD EPYC).", "anneals by molecular dynamics, and relaxations with a learned potential, and not DFT (96 atoms): 96 s on one shared H100.", "relaxations with a learned potential, and not DFT, 2 runs (96 to 101 atoms): 3 to 10 s each on one shared H100.", "rev-vdW-DF2 relaxation of a slab in our DFT code, 10 runs (96 to 101 atoms): 94 to 682 s each on 16 vCPUs (AMD EPYC, Intel Xeon).", "rev-vdW-DF2 single point on a slab in our DFT code, with a search for lower electronic states, 4 runs (96 to 101 atoms): 51 to 1,028 s each on 16 vCPUs (AMD EPYC, Intel Xeon).", "a search for a fragment's poses with the learned potential PET-MAD (101 atoms): 1,113 s on 16 vCPUs (Intel Xeon).", "r²SCAN+rVV10 single point on a slab in our DFT code, with a search for lower electronic states, 2 runs (96 to 101 atoms): 272 to 280 s each on 16 vCPUs (AMD EPYC, Intel Xeon).", "optB88-vdW single point on a slab in our DFT code, with a search for lower electronic states, 2 runs (96 to 101 atoms): 66 to 88 s each on 16 vCPUs (AMD EPYC).", "RPBE single point on a slab in our DFT code, with a search for lower electronic states, 2 runs (96 to 101 atoms): 40 to 63 s each on 16 vCPUs (AMD EPYC, Intel Xeon).", "rev-vdW-DF2 force constants of an adsorbate by finite differences in our DFT code (101 atoms): 376 s on 16 vCPUs (AMD EPYC)."]}